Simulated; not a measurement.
{"formula": "K4FeSe4", "space_group": "P4_2/nmc", "property": "orbital make-up of the electronic states", "method": {"name": "r²SCAN+rVV10, with Löwdin's projections of the states", "program": "our DFT code", "known_error": "In our tests on 61 crystals, our DFT code and VASP agreed within 0.05 eV on a centre and 1 point on a share nine times in ten, but another choice of orbitals often changes a share by 10 to 60% of itself, and typically moves a centre by 0.1 eV, or by 0.3 for an early metal's d and 0.7 for a metal's p."}, "notes": ["Our DFT code projects the states on free atoms' orbitals, made orthogonal by Löwdin's method, and our own script averages over energy, so counts and shares are approximate.", "A shell's centre is the mean energy of the middle 80% of its filled states, over all its element's atoms, and its marks are the means around their 10% and 90% points. Its count includes its share of the bonds, so a formally empty shell has one too.", "Energies are from the Fermi level, and states are counted down to −12 eV, or −17 for K 3p and Se 4p. A shell may have gaps between its marks, so its centre is a mean and needn't be a level. Weight in a distant band can pull a mark far out, and the centre too.", "Densities of states are of both spins, and are converged to about 5%, except beside narrow peaks and in dips. Those at the Fermi level are averaged over about 0.1 eV, so beside a steep edge they take in its tail.", "The empty d shell of K isn't projected on, though those of Ca, Sr and Ba are. So the other atoms' figures take in part of that weight, and can read up to about a fifth higher than they would beside one of those three.", "The rest of the states lies in shells that aren't named, such as most elements' outer s, or in no orbital, as between the atoms. Most metals' empty p shells aren't projected on, so their neighbours' counts and shares take in part of that weight.", "These states are calculated without spin–orbit coupling, which would split Se 4p.", "The remaining notes are on the crystal's structure and ground state.", "r²SCAN+rVV10 can give a metal moments that are too large, or that the real one lacks, and can choose the wrong order."], "caution": "The crystal's structure or ground state is in some doubt; see the notes after the results.", "values": {"filled_shells": {"K 3p": {"electrons_per_atom": 6.0, "centre_eV": -13.51, "lower_mark_eV": -13.7, "upper_mark_eV": -13.4}, "Fe 3d": {"electrons_per_atom": 6.3, "centre_eV": -3.73, "lower_mark_eV": -4.5, "upper_mark_eV": -1.4}, "Se 4p": {"electrons_per_atom": 5.0, "centre_eV": -1.56, "lower_mark_eV": -3.2, "upper_mark_eV": -0.4}}, "states_at_the_fermi_level_per_eV_per_atom": 0.4, "mean_states_per_eV_per_atom_in_ranges_from_the_fermi_level": {"−1.5 to 0 eV": 0.74, "−0.3 to 0 eV": 0.37, "0 to 0.3 eV": 0.36, "0 to 1.5 eV": 0.32}, "shares_at_the_fermi_level_percent": {"Se 4p": 82, "Fe 3d": 13, "the rest": 5}, "states_at_the_fermi_level_per_eV_per_atom_of_its_element": {"Fe 3d": 0.48, "Se 4p": 0.75}}, "structure": {"origin_choice": 2, "cell": {"a": 9.174, "c": 6.725}, "sites": [["K", "8g", 0.25, 0.0221, 0.5849], ["Fe", "2a", 0.75, 0.25, 0.75], ["Se", "8g", 0.25, 0.5313, 0.0728]], "relaxed_in": "r²SCAN+rVV10", "starting_structure": "a calculated one from the Alexandria database"}, "ground_state": {"method": "r²SCAN+rVV10", "program": "our DFT code", "energy_above_hull_meV_per_atom": 65, "magnetic_order": "ferromagnetic"}, "notes_on_the_results": {"notes": ["Within 1.5 eV of the Fermi level the density of states, per eV and atom and averaged over about 0.1 eV, is highest (1.64) at −0.65 eV. It stays above half of that from −0.97 to −0.33 eV. Unaveraged, it is under 0.002, as in a gap or a very light band, from about +0.38 to +1.18 eV.", "The remaining notes are on the crystal's structure and ground state.", "The Fe ions lie on a symmetry axis and, by a rough count from the net moment, may have their d level partly filled. Uniform strains that split it led to no clearly lower state, but no run started from a Jahn–Teller distortion that alternates from ion to ion. So r²SCAN+rVV10 could have missed a gap that needs such a distortion, or an order of the orbitals or charges."]}, "run_times": {"this_property": ["Our DFT code, r²SCAN+rVV10 single point with density of states (18 atoms, 96 k-points, 490-point k-mesh for the density of states, spin-polarised): 2.9 min on 16 vCPUs (Intel Xeon)."]}}